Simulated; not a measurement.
{"formula": "YMnRuC2", "space_group": "I-4m2", "property": "electric field gradients and quadrupole couplings", "method": {"name": "r²SCAN", "program": "dft", "known_error": "In our tests on 74 crystals, none a known magnet or with a U, 83 quadrupole couplings lay typically 10% from the measured ones, but small ones can be far off, and in four salts with nearly degenerate d orbitals Fe's Mössbauer splittings were mostly 1.6 to 3 times too large."}, "notes": ["The gradients are for atoms at rest. Vzz is the tensor's principal value of largest size. A coupling is the size of eQVzz/h, for the isotope's tabulated quadrupole moment Q (Stone, IAEA, INDC(NDS)-0833, 2021).", "The gradients are those of the magnetic state, whose order, uneven filling of the orbitals or slight distortion can give a site a gradient or an asymmetry that the structure's symmetry forbids. Where it makes a site's atoms differ, the largest is given. An NQR line leaves out the hyperfine field of that order, which would split it.", "The remaining notes are on the crystal's structure and ground state.", "r²SCAN can give a metal moments that are too large, or that the real one lacks, and can choose the wrong order."], "caution": "Some of these results are doubtful; see the notes after them.", "values": {"sites": {"Y": {"Vzz_1e21_V_per_m2": -5.84, "asymmetry": 0.0}, "Mn": {"Vzz_1e21_V_per_m2": 5.27, "asymmetry": 0.0, "Vzz_axis": "along c", "isotope": "55Mn", "quadrupole_coupling_size_MHz": 42.1, "highest_NQR_line_MHz": 12.6}, "Ru": {"Vzz_1e21_V_per_m2": 5.2, "asymmetry": 0.0, "isotope": "101Ru", "quadrupole_coupling_size_MHz": 57.8, "highest_NQR_line_MHz": 17.3}, "C": {"Vzz_1e21_V_per_m2": 0.62, "asymmetry": 0.67}}}, "structure": {"cell": {"a": 3.529, "c": 10.253}, "sites": [["Y", "2a", 0, 0, 0], ["Mn", "2c", 0, 0.5, 0.25], ["Ru", "2d", 0, 0.5, 0.75], ["C", "4e", 0, 0, 0.3559]], "relaxed_in": "r²SCAN", "starting_structure": "a guess, made by putting other elements into a known structure and scaling its cell"}, "ground_state": {"method": "r²SCAN", "program": "dft", "energy_above_hull_meV_per_atom": 256, "magnetic_order": "ferromagnetic", "kind_of_order_is_decided_in_this_method": false}, "notes_on_the_results": {"notes": ["By Löwdin's projections, Mn's d orbitals hold 5.72 electrons, and dxy + dx²−y² − (dxz + dyz)/2 − dz² is 0.00, with z along the axis of Vzz. These counts move charge from anions to cations, so they compare only between sites with like neighbours, and to about 0.03 electron. A positive imbalance makes Vzz more positive, but uneven p orbitals, which aren't counted, often outweigh it.", "At Y, Ru and C, a coarser mesh of k-points may change the gradient by up to a quarter, or by 0.04 × 10²¹ V/m² where it is small.", "The remaining notes are on the crystal's structure and ground state.", "The magnetic order is undecided, since the lowest states are too close to rank with confidence."]}, "run_times": {"this_property": ["r²SCAN single point with electric field gradients (5 atoms, 6,561 k-points, spin-polarised): 41 s on 16 vCPUs (AMD EPYC).", "r²SCAN single point with electric field gradients (5 atoms, 3,087 k-points, spin-polarised): 68 s on 4 vCPUs (AMD EPYC).", "r²SCAN single point (5 atoms, 1,568 k-points, spin-polarised): 47 s on 4 vCPUs (AMD EPYC).", "Together these used 19 vCPU-minutes."]}}